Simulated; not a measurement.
{"formula": "BaAg2SiSe4", "space_group": "I222", "property": "band gap under pressure", "method": {"name": "r²SCAN+rVV10, from cells of slightly less and more volume with the shape and atoms relaxed, at 0 K", "program": "dft", "known_error": "In our tests of r²SCAN on nine mostly stiff crystals without moments, the gap's dE/d ln V was on average 1.0 eV from the measured one and its dE/dP 7 meV per GPa, though a soft crystal's error per GPa can be many times that."}, "notes": ["The remaining notes are on the crystal's structure and ground state.", "r²SCAN+rVV10 puts Cu's and Ag's filled d levels too high, so such a compound's gap is typically 0.6 to 1.1 eV too narrow, and can close."], "structure": {"cell": {"a": 7.004, "b": 7.204, "c": 8.172}, "sites": [["Ag", "4i", 0, 0, 0.3116], ["Ba", "2b", 0.5, 0, 0], ["Si", "2d", 0, 0.5, 0], ["Se", "8k", 0.1869, 0.3115, 0.8436]], "relaxed_in": "r²SCAN+rVV10", "starting_structure": "a calculated one, made by putting other elements into a structure from the Materials Project or the Crystallography Open Database and relaxing it with the learned potential PET-OMat"}, "values": {"gap_slope_with_pressure_meV_per_GPa": -53.1, "gap_slope_with_log_volume_eV": 2.1, "least_direct_gap_slope_with_log_volume_eV": 1.93, "hydrostatic_bulk_modulus_GPa": 39.5}, "ground_state": {"method": "r²SCAN+rVV10", "program": "dft", "energy_above_hull_meV_per_atom": 0, "band_gap_eV": 0.72, "magnetic_order": "none"}, "notes_on_the_results": {"notes": ["With 2% less and more volume (steps of 0.02 in ln V), and the shape and atoms relaxed, the pressure changes by +0.84 and −0.74 GPa, which is a bulk modulus of 39.5 GPa. Each 1% of volume changes a by −0.01%, b by 0.50% and c by 0.51%.", "The r²SCAN+rVV10 gap changes by −40 meV when squeezed and by +44 meV when stretched, so dE/d ln V is 2.10 eV and dE/dP is −53.1 meV per GPa.", "The least direct gap changes by −37 meV when squeezed and by +40 meV when stretched, so its dE/d ln V is 1.93 eV and its dE/dP is −48.9 meV per GPa."]}, "run_times": {"this_property": ["r²SCAN+rVV10 relaxation in a fixed cell, 8 runs (8 atoms, 192 k-points): from 10 s (1 step) to 23 s (4 steps) on 16 vCPUs, summing to 2.0 min.", "r²SCAN+rVV10 single point with band energies, 3 runs (8 atoms, bands at 37 k-points): from 17 s to 19 s (both of those: 108 k-points) on 4 vCPUs (AMD EPYC), summing to 55 s.", "Together these used 36 vCPU-minutes."]}}